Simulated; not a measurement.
{"formula": "C8H8FNO", "space_group": "Cc", "property": "relaxed structure and formation energy", "method": {"name": "r²SCAN+rVV10", "program": "dft", "known_error": "On molecular and organic crystals with hydrogen in our tests, none with a Hubbard U, it put 14 formation energies 0.1 eV per atom below their measured enthalpies, and made volumes 5% too small, on average. Its competing phases and elements may have used any of our builds. Put on one zero, their energies agreed within 0.13 meV per atom in nine of ten, but about one magnetic run in fifty ended in another state."}, "notes": ["The hull is built from a list of measured and predicted phases of these elements, in the same method. Most of those were relaxed by a learned potential and then loosely by DFT, which in a few left the potential's cell as it was.", "The formation energy leaves out zero-point energy, which matters with so much hydrogen, and in our tests those of compounds rich in N–H bonds lay 0.06 to 0.19 eV per atom below their measured enthalpies.", "The cohesive energy is relative to free atoms, and not to free molecules.", "An organic compound can lie far above the hull and still keep, since its bonds change only over high barriers.", "The groups are judged by their atoms' distances, and leave out bonds to metals.", "A label such as C1 counts that element's sites, in the structure's order.", "The formation energy is relative to graphite, H₂ molecules, O₂ molecules, N₂ molecules and F₂ molecules.", "Our list of phases has no other structure of this formula, so none was compared.", "In a crystal of molecules, the gap in r²SCAN+rVV10 was typically 35 to 45% narrower than by G₀W₀ in our tests."], "structure": {"cell": {"a": 4.494, "b": 16.937, "c": 9.427, "beta": 94.32}, "sites": [["C", "4a", 0, 0.012, 0], ["C", "4a", 0.07, 0.3821, 0.0729], ["C", "4a", 0.0653, 0.3518, 0.822], ["C", "4a", 0.172, 0.3973, 0.939], ["C", "4a", 0.2113, 0.0678, 0.9356], ["C", "4a", 0.2627, 0.2216, 0.4709], ["C", "4a", 0.3628, 0.1778, 0.5884], ["C", "4a", 0.3599, 0.208, 0.3373], ["H", "4a", 0.1186, 0.1274, 0.9388], ["H", "4a", 0.1516, 0.417, 0.1635], ["H", "4a", 0.1456, 0.3637, 0.7186], ["H", "4a", 0.2524, 0.0527, 0.8265], ["H", "4a", 0.2796, 0.1902, 0.691], ["H", "4a", 0.2752, 0.2429, 0.2468], ["H", "4a", 0.4206, 0.0683, 1.0022], ["H", "4a", 0.4377, 0.4579, 0.8092], ["O", "4a", 0.4386, 0.481, 0.6249], ["N", "4a", 0.3805, 0.4557, 0.9117], ["F", "4a", 0.0607, 0.2797, 0.4866]], "relaxed_in": "r²SCAN+rVV10", "before_relaxation": {"source": "a measured one from the Crystallography Open Database", "space_group": "Cc", "cell": {"a": 4.614, "b": 17.042, "c": 9.562, "beta": 93.38}, "sites": [["C", "4a", 0, 0.0091, 0], ["C", "4a", 0.0775, 0.3783, 0.0613], ["C", "4a", 0.0805, 0.354, 0.8133], ["C", "4a", 0.1788, 0.3967, 0.9311], ["C", "4a", 0.2043, 0.0674, 0.9405], ["C", "4a", 0.2865, 0.2227, 0.4549], ["C", "4a", 0.3787, 0.1818, 0.5726], ["C", "4a", 0.381, 0.2063, 0.3252], ["H", "4a", 0.1214, 0.1202, 0.9453], ["H", "4a", 0.1446, 0.407, 0.1421], ["H", "4a", 0.1504, 0.3662, 0.7244], ["H", "4a", 0.2336, 0.0541, 0.8426], ["H", "4a", 0.307, 0.1945, 0.6609], ["H", "4a", 0.3119, 0.2354, 0.2453], ["H", "4a", 0.3911, 0.0658, 0.9948], ["H", "4a", 0.421, 0.4646, 0.8207], ["O", "4a", 0.4458, 0.4894, 0.6244], ["N", "4a", 0.3816, 0.4568, 0.9078], ["F", "4a", 0.0904, 0.2825, 0.4675]]}}, "values": {"formation_energy_eV_per_atom": -0.29, "energy_above_hull_meV_per_atom": 216, "cohesive_energy_eV_per_atom": 4.97, "band_gap_eV": 3.24, "gap_is_direct": false, "least_direct_gap_eV": 3.73, "density_g_per_cm3": 1.42, "volume_Å3_per_atom": 9.42, "magnetic_order": "none", "covalent_groups_of_non_metals_per_formula_unit": {"C8H8FNO": 1}, "dimensions_of_bonding": 0, "is_polar": true, "nearest_neighbours_Å": {"H–N": 1.02, "C–H": 1.08, "C–O": 1.24, "C–F": 1.36, "C–C": 1.38}, "neighbours": {"C1": "1 O at 1.24 Å, 1 N at 1.35 Å and 1 C at 1.50 Å", "C2, C3, C7 and C8": "1 H at 1.08 Å and 2 C at 1.38 to 1.40 Å (C–C–C 118 to 121°)", "C4": "2 C at 1.40 Å and 1 N at 1.40 Å", "C5": "3 H at 1.09 Å and 1 C at 1.50 Å", "C6": "1 F at 1.36 Å and 2 C at 1.38 Å", "H1, H2, H3, H4, H5, H6 and H7": "1 C at 1.08 to 1.09 Å", "H8": "1 N at 1.02 Å, facing 1 O at 1.78 Å (N–H···O 162°)", "O": "1 C at 1.24 Å", "N": "1 H at 1.02 Å and 2 C at 1.35 and 1.40 Å (C–N–C 129°)", "F": "1 C at 1.36 Å"}, "lowest_mixture_of_other_formulas": [{"formula": "C", "share_of_atoms": 0.395}, {"formula": "NH4F", "space_group": "P-43m", "share_of_atoms": 0.316, "formation_energy_eV_per_atom": -0.962, "structure_is_from": "our own calculations"}, {"formula": "H2O", "space_group": "R-3", "share_of_atoms": 0.158, "formation_energy_eV_per_atom": -1.067, "structure_is_from": "the Materials Project"}, {"formula": "CH4", "space_group": "I-43m", "share_of_atoms": 0.132, "formation_energy_eV_per_atom": -0.258, "structure_is_from": "the Materials Project"}], "energy_above_that_mixture_meV_per_atom": 216}, "measured": ["Measured at 120 K: a = 4.614 Å, b = 17.042 Å, c = 9.562 Å and β = 93.38° (Crystal Structure Report Archive 1386, 2008; COD 1520253). The relaxed volume is 4.7% smaller. In the measured cell, the relaxed fractional coordinates put every atom but H within 0.17 Å of its measured place, and every H within 0.28 Å. A measured place of H is often rough, above all where it was found with X-rays, which hardly see H and put it too near the atom that it is bonded to.", "Measured: volume 9.88 Å³/atom (120 K, diffraction).", "Measured: volume 10.22 Å³/atom (294 K, diffraction)."], "notes_on_the_results": {"notes": ["DFT reaches this structure both by itself and after a learned potential has taken the relaxation's first steps. No distortion of lower symmetry was looked for, except any that an order of spins or orbitals brings, so the crystal may be unstable against one.", "The strongest bonds, judged by their lengths, form separate C₈H₈ONF groups, and the shortest contact between those is H–O at 1.78 Å. Between atoms other than H it is O–N at 2.77 Å.", "The NH₄F in the mixture lies 11 meV per atom below a measured form, which is in space group P6_3mc (COD 2107259).", "No moments survive from a start with parallel spins.", "The band gap is indirect, from the zone-boundary point k = (0.5, 0.5, 0) to the zone-boundary point k = (0, 1, 0). The least direct gap lies at the zone-boundary point k = (0, 1, 0). Here k is in the reciprocal axes of the conventional cell."]}, "run_times": {"relaxation_and_ground_state": ["The learned potential PET-MAD, first guess at the structure, which DFT may not use (38 atoms): 28 s on 4 vCPUs (AMD EPYC).", "r²SCAN+rVV10 single point, 2 runs (38 atoms, spin-polarised): 12 s (24 k-points) and 14 s (45 k-points) on 16 vCPUs (AMD EPYC).", "r²SCAN+rVV10 relaxation, 5 runs (38 atoms): from 10 s (20 k-points, 3 steps) to 32 s (24 k-points, 19 steps) on 16 vCPUs (AMD EPYC), summing to 86 s.", "r²SCAN+rVV10 single point with band energies, 2 runs (38 atoms, 45 k-points): 11 s (bands at 30 k-points) and 22 s (bands at 70 k-points) on 16 vCPUs (AMD EPYC).", "Together these used 41 vCPU-minutes."]}}